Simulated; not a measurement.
{"formula": "Cr6O11", "space_group": "P-1", "property": "band gap", "method": {"name": "HSE06, without phonons or spin–orbit coupling", "program": "dft", "known_error": "In our tests on 44 magnetic insulators of 3d metals, HSE06 missed the measured gap, mostly an edge of absorption, by 0.7 eV on average, and was usually too wide."}, "notes": ["Those differ slightly, which adds to the error of any difference between the runs, and can by itself fail a check.", "The least direct gap is taken within one spin.", "HSE06's band edges were sought on its k-mesh, at points where the ground state's bands lie at or near their edges, and where its own levels pointed to a narrower gap. So a place that symmetry doesn't fix is usually taken from those bands, and is only rough.", "HSE06 can hold up moments and open a false gap in a compound that is really a metal, as many with one d electron or a mixed valence are.", "Coordinates of k are in the reciprocal axes of the conventional cell.", "The remaining notes are on the crystal's structure and ground state.", "r²SCAN+U can choose the wrong magnetic order, or give one to a crystal that really has none."], "caution": "The crystal's structure or ground state is in some doubt; see the notes after the results.", "structure": {"cell": {"a": 5.344, "b": 6.94, "c": 9.399, "alpha": 89.67, "beta": 81.16, "gamma": 72.28}, "sites": [["Cr", "2i", 0.1719, 0.3081, 0.0612], ["Cr", "2i", 0.1807, 0.8086, 0.0595], ["Cr", "2i", 0.229, 0.3598, 0.4138], ["Cr", "2i", 0.2316, 0.8604, 0.4126], ["Cr", "2i", 0.3088, 0.4309, 0.759], ["Cr", "2i", 0.3136, 0.9237, 0.7609], ["O", "2i", 0.0134, 0.0925, 0.1118], ["O", "2i", 0.054, 0.4241, 0.2489], ["O", "2i", 0.0998, 0.6397, 0.4736], ["O", "2i", 0.1239, 0.9836, 0.6042], ["O", "2i", 0.1802, 0.2073, 0.8529], ["O", "2i", 0.2152, 0.5449, 0.9644], ["O", "2i", 0.3418, 0.7377, 0.2206], ["O", "2i", 0.3599, 0.0794, 0.3512], ["O", "2i", 0.4084, 0.3006, 0.5754], ["O", "2i", 0.4393, 0.6432, 0.6988], ["O", "2i", 0.4744, 0.8346, 0.9311]], "relaxed_in": "r²SCAN+U (U = 1 eV on Cr)", "starting_structure": "a calculated one from the Materials Project"}, "values": {"band_gap_eV": 0.16, "gap_type": "indirect", "valence_top_at": "zone-boundary point k = (0.5, 0.5, 0.5)", "conduction_bottom_at": "Γ", "least_direct_gap_eV": 0.21, "least_direct_gap_at": "near k = (0.36, 0.64, −0.24)", "sizes_of_the_largest_moments_within_atomic_spheres_μB": {"Cr": 2.2, "O": 0.3}}, "ground_state": {"method": "r²SCAN+U", "program": "dft", "energy_above_hull_meV_per_atom": 12, "band_gap_eV": 0.0, "magnetic_order": "ferromagnetic"}, "notes_on_the_results": {"notes": ["Both edges belong to the majority spin.", "The remaining notes are on the crystal's structure and ground state.", "Learned potentials relaxed some other structures of this formula and put them higher, and DFT didn't calculate them, so one may still be lower.", "The crystal comes out as a metal with its U, which suits insulators: a U favours moments, and an order of charges or orbitals that would open a gap can be missed."]}, "run_times": {"this_property": ["HSE06 single point with band energies, 4 runs (34 atoms, 60 k-points, spin-polarised): from 4.3 min (bands at 14 k-points) to 5.8 min (bands at 15 k-points) on 32 vCPUs, summing to 20 min.", "PBEsol+U single point, 6 runs (34 atoms, 12 k-points, spin-polarised): 11 to 47 s each on 4 vCPUs, summing to 3.0 min.", "PBEsol+U search for the lowest filling of the orbitals (34 atoms, 12 k-points, spin-polarised, light settings): 58 s on 4 vCPUs (Intel Xeon 6975P-C).", "HSE06 single point with band energies (34 atoms, 60 k-points, bands at 15 k-points, spin-polarised): 38 min on 32 vCPUs (AMD EPYC).", "Together these used 31 vCPU-hours."]}}